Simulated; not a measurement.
{"kind": "a ferroelectric domain wall in a random alloy", "material": "Hf₀.₈₂₁Ce₀.₁₇₉O₂", "phase": "the polar orthorhombic phase (Pca2₁), with its long axis a, its polar and spacer layers of oxygen stacked along b, and its polar axis c. Its non-polar parent is taken as the cubic fluorite", "condition": "on its own relaxed lattice", "wall": "180° wall on (010), with the tetragonal pattern reversed and the polar layers in register, which is locally Pbca", "domains": "B is A under the operation (a,b,−c) about a cation's site of the cubic fluorite. The tetragonal pattern is the oxygen columns' alternating shift along a.", "route": "As the wall moves, the threefold oxygens pass through the cations' plane, into the next tetrahedron along c. A layer that is half switched shears towards the monoclinic phase, and isn't counted as a form of this wall.", "method": "Plane-wave PAW DFT at 0 K, with no applied field and no zero-point energy, in the DFT code, whose builds are named with the runs below. The main method is r²SCAN+rVV10, on whose forces the structures were relaxed. The periodic cell has 168 sites and two walls, and is 36 Å long. It holds one random arrangement (number 1), with the guests spread evenly over the planes, and its lattice is the single domain's, relaxed in the host's shape. The wall's energy is the mean of four walls, from two cells in which the domains have changed places, so that the alloy's local preference for either domain cancels. One wall was then put at four places, 5.1 Å apart, which climbing elastic bands join. The learned potential PET-MAD proposed starts and steps. It relaxed 6 shaken copies of each single domain, 11 of each place of the wall and several starting paths for each band, and DFT tried the lowest. A copy of a single domain in which a row had reversed wasn't counted, though in a rich alloy one can be lower. The values in r²SCAN, PBEsol, LDA and HSE06 are single points on the main method's structures, stretched as each one's lattice of the pure host is, which tend to agree better than separate relaxations would. In a rich alloy the pure host's stretch leaves the other methods under stress. The DFT code's energies are on a shifted 2×2×1 k-mesh, at a cutoff of 540 eV (510 in HSE06). Its search for lower electronic states was on for each of those points, which were closed shells, without spin.", "numerical_checks": "One arrangement in a small cell is only a sample. Along one series of AlScN the wall's energy strayed from a smooth trend by up to about 20%. Barriers hold only for the cell that is named, since in AlN eight lone defects' effects on one changed by 100% of their mean size, on average, in a cell of twice the area.", "series": ["The 180° wall on (010), with the tetragonal pattern reversed and the polar layers in register, which is locally Pbca, moving so that the threefold oxygens pass through the cations' plane, into the next tetrahedron along c, in HfO₂ alloyed with Ce, in arrangement 1, changing the share of its Hf that is replaced", "The 180° wall on (010), with the tetragonal pattern reversed and the polar layers in register, which is locally Pbca, moving so that the threefold oxygens pass through the cations' plane, into the next tetrahedron along c, in HfO₂ with about 19% of its Hf replaced, in arrangement 1, changing the guests"], "lab_check": "No measured wall energy, barrier or binding energy was found for HfO₂ or ZrO₂, so these values are unchecked. Of the first twelve 180° walls calculated in Hf₀.₅Zr₀.₅O₂, the main method's lowest is the one that is locally Pbca, which is the one that has been imaged (PMC8814215). That is a weak test, since earlier calculations agree. A preprint's line scans find more La at two of HfO₂'s walls than in the domains (arXiv:2603.15041), and our mark, set beforehand, was that La paired with a vacancy binds by over 0.05 eV at more than half of the walls. It does so at four of the six that were calculated, one of them by only 0.07 eV, and the other two give no binding, since the vacancy hops. That too is weak, as it tests only a sign, and our rule for telling a hop was settled after those runs.", "wall_energy_mJ_per_m2": {"r²SCAN+rVV10": -35, "r²SCAN": -22, "PBEsol": -26, "LDA": -36, "HSE06": -9}, "mean_barrier_of_the_three_steps_in_both_directions_mJ_per_m2": {"r²SCAN+rVV10": 328, "r²SCAN": 332, "PBEsol": 318, "LDA": 341, "HSE06": 351}, "agreement": "The methods agree on the sign of the wall's energy, and span 75% of the largest value. The methods agree on the sign of the mean barrier to one step of the wall, and span 9% of the largest value.", "frame": "The wall lies in the xy plane, with the domain A above it and B below, and a step moves it upwards, so that B grows. From the non-polar parent, A's cations are shifted against its anions towards +x, and B's towards −x, and at a 90° wall both towards +z as well. A row is a line of atoms along x.", "steps": [{"band": 1, "cations_beside_the_oxygens_that_move": {"Hf": 7, "Ce": 1}, "barrier_upwards_and_downwards_eV": {"r²SCAN+rVV10": [1.02, 1.132], "r²SCAN": [1.053, 1.146], "PBEsol": [1.008, 1.103], "LDA": [1.062, 1.168], "HSE06": [1.132, 1.205]}}, {"band": 2, "cations_beside_the_oxygens_that_move": {"Hf": 6, "Ce": 2}, "barrier_upwards_and_downwards_eV": {"r²SCAN+rVV10": [1.165, 1.084], "r²SCAN": [1.201, 1.133], "PBEsol": [1.133, 1.066], "LDA": [1.181, 1.104], "HSE06": [1.261, 1.205]}}, {"band": 3, "cations_beside_the_oxygens_that_move": {"Hf": 7, "Ce": 1}, "barrier_upwards_and_downwards_eV": {"r²SCAN+rVV10": [1.137, 1.128], "r²SCAN": [1.135, 1.13], "PBEsol": [1.083, 1.07], "LDA": [1.152, 1.133], "HSE06": [1.187, 1.196]}}], "in_r²SCAN+rVV10": {"lattice_Å": {"a": 5.285, "b": 5.098, "c": 5.134}, "shift_between_the_domains_as_a_share_of_the_pure_host's": 1.115, "wall's_area_in_the_cell_Å2": 54.3, "pure_host's_wall_energy_mJ_per_m2": -39, "bonds_and_charges": {"about": "An ion's neighbours are the counter-ions within 1.27 times the mean of its three shortest bonds.", "in_a_single_domain": {"O": {"least_and_most_Bader_charge": [-1.39, -1.23]}, "Hf": {"ions_by_number_of_neighbours": {"7": 46}, "shortest_mean_longest_bond_Å": [1.994, 2.153, 2.347], "least_and_most_Bader_charge": [2.72, 2.74]}, "Ce": {"ions_by_number_of_neighbours": {"7": 9, "8": 1}, "shortest_mean_longest_bond_Å": [2.089, 2.291, 2.682], "least_and_most_Bader_charge": [2.41, 2.42]}}, "within_2.9_Å_of_the_walls": {"O": {"least_and_most_Bader_charge": [-1.38, -1.25]}, "Hf": {"ions_by_number_of_neighbours": {"7": 16}, "shortest_mean_longest_bond_Å": [1.997, 2.149, 2.304], "least_and_most_Bader_charge": [2.72, 2.73]}}}, "about_the_shift_between_the_domains": "It's the oxygens' travel on this route, which grows as the polar distortion weakens."}, "gap_on_the_k-mesh,_which_misses_Γ,_in_a_single_domain_and_with_the_walls_eV": {"r²SCAN+rVV10": [2.2, 2.14], "HSE06": [3.72, 3.67]}, "structure_in_r²SCAN+rVV10": {"about": "The atoms within 2.9 Å of the plane where the domains were joined, in Å.", "cell": [[5.134, 5.285, 0.0], [-5.134, 5.285, 0.0], [0.001, 0.005, 35.623]], "atoms": ["O -0.595 1.938 -2.157", "O -3.200 5.982 -1.998", "O -0.420 4.508 -2.860", "O -0.661 7.129 -2.235", "O -3.138 0.666 -2.133", "O -5.645 4.586 -2.876", "O -3.181 3.264 -2.834", "Hf 0.075 0.200 -1.181", "Hf 2.664 2.480 -1.151", "Hf 0.124 5.464 -1.151", "Hf -2.456 2.431 -1.170", "O 1.366 1.422 0.283", "O -1.179 6.541 0.204", "O 1.348 3.920 -0.251", "O 3.927 4.016 -0.288", "O 1.379 6.653 0.198", "O -1.200 1.257 0.221", "O -3.778 3.897 -0.234", "O -1.220 4.012 -0.232", "Hf 0.009 2.824 1.121", "Hf -2.561 5.095 1.095", "Hf 0.089 8.137 1.117", "Hf 2.653 5.088 1.119", "O 0.439 1.915 2.889", "O -1.994 6.006 2.808", "O 0.929 4.411 2.154", "O 3.441 3.394 2.044", "O 0.740 7.271 2.826", "O -4.403 4.613 2.122", "O -1.803 3.409 2.186"]}, "run_times": ["r²SCAN+rVV10 relaxation of the unit cell, with starts or steps proposed by the learned potential PET-MAD, and its Berry phases (12 atoms): 73 s on 8 vCPUs (AMD EPYC).", "r²SCAN+rVV10 relaxations and elastic bands of a clean wall in the DFT code, with starts or steps proposed by the learned potential PET-MAD (84 atoms): 2,595 s on 8 vCPUs (AMD EPYC).", "r²SCAN+rVV10 single points, with a search for lower electronic states (84 atoms): 558 s on 8 vCPUs (AMD EPYC).", "r²SCAN+rVV10 relaxations of the alloy's two single domains, in the DFT code, with starts or steps proposed by the learned potential PET-MAD (168 atoms): 562 s on 16 vCPUs (AMD EPYC).", "r²SCAN+rVV10 relaxations of the alloy with the wall at one place, in the DFT code, with starts or steps proposed by the learned potential PET-MAD, 5 runs (168 atoms): 232 to 297 s each on 16 vCPUs (AMD EPYC, Intel Xeon).", "r²SCAN+rVV10 elastic bands of one step of the wall, in the DFT code, with starts or steps proposed by the learned potential PET-MAD, 3 runs (168 atoms): 2,044 to 3,874 s each on 16 vCPUs (AMD EPYC, Intel Xeon).", "r²SCAN+rVV10 single points, with a search for lower electronic states (168 atoms): 2,298 s on 16 vCPUs (AMD EPYC).", "r²SCAN relaxation of the unit cell, with starts or steps proposed by the learned potential PET-MAD, and its Berry phases (12 atoms): 61 s on 8 vCPUs (AMD EPYC).", "r²SCAN single points, with a search for lower electronic states (168 atoms): 3,584 s on 16 vCPUs (Intel Xeon).", "PBEsol relaxation of the unit cell, with starts or steps proposed by the learned potential PET-MAD, and its Berry phases (12 atoms): 63 s on 8 vCPUs (AMD EPYC).", "PBEsol single points, with a search for lower electronic states (168 atoms): 1,776 s on 16 vCPUs (Intel Xeon).", "LDA relaxation of the unit cell, with starts or steps proposed by the learned potential PET-MAD, and its Berry phases (12 atoms): 55 s on 8 vCPUs (AMD EPYC).", "LDA single points, with a search for lower electronic states (168 atoms): 1,497 s on 16 vCPUs (Intel Xeon).", "HSE06 relaxation of the unit cell, with starts or steps proposed by the learned potential PET-MAD (12 atoms): 63 s on 8 vCPUs (AMD EPYC).", "HSE06 single points, with a search for lower electronic states (168 atoms): 315 s on one H100."]}